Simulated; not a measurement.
{"series": "Ions by the loss of CO from MoCpH(CO)ₙ, in the gas", "what_changes": "the number of CO ligands, n", "about": "These values are gathered from the members' own records, and the series may have further members that aren't given here. A pair of members is compared in the methods that have both. The methods disagree on it if two put it in opposite orders, each by more than any stated margin, and it's otherwise too close to tell if one is within that margin. Signs are counted likewise. A percentage is null where the mean size is within the margin. Agreement between methods doesn't show that they're right.", "quantities": [{"quantity": "the threshold at 0 K of dissociative ionisation, in eV", "methods_and_checks": ["A threshold is the least energy that an electron has to bring for the parts at rest, with no barrier or resonance calculated, and a negative one means that the step gives out energy. Single points in PySCF, in a triple-zeta basis with diffuse functions (quadruple zeta for CCSD(T)), on ωB97X-D3(BJ) structures, with a shared spin–orbit shift and, unless the value is vertical, zero-point energy. A member may never have been made. Each ion has the lowest form that any start reached. Other isomers weren't searched for, and may lie lower. The check that follows covers only the members that are marked as within it. On 16 measured thresholds of dissociative ionisation (of halomethanes, three hydrides and three carbonyls), ωB97M-V is off by a mean of 0.25 eV (2.1%), which passes the limit of 3% that was set beforehand, as do its trends."], "members": [{"member": "e⁻ + MoCpH(CO) → MoCpH⁺ + CO + 2 e⁻", "note": "CCSD(T) is unsure, since its triples move it by 0.63 eV for this value.", "ωB97M-V": 8.01, "PBE0-D3(BJ)": 8.2, "r²SCAN-D4": 8.34, "B2GP-PLYP-D3(BJ)": 8.38, "CCSD(T)": 8.26}, {"member": "e⁻ + MoCpH(CO)2 → MoCpH(CO)⁺ + CO + 2 e⁻", "note": "ωB97M-V lies 0.36 eV outside the other functionals' range for this value, so the main value is unsure. In smaller compounds of transition metals where it did so, CCSD(T) usually lay towards the others. The triplet of MoCpH(CO)2 lies too close to its singlet to be sure of its spin.", "ωB97M-V": 8.57, "PBE0-D3(BJ)": 8.93, "r²SCAN-D4": 9.09, "B2GP-PLYP-D3(BJ)": 8.98}, {"member": "e⁻ + MoCpH(CO)3 → MoCpH(CO)2⁺ + CO + 2 e⁻", "note": "ωB97M-V lies 0.45 eV outside the other functionals' range for this value, so the main value is unsure. In smaller compounds of transition metals where it did so, CCSD(T) usually lay towards the others.", "ωB97M-V": 9.1, "PBE0-D3(BJ)": 9.54, "r²SCAN-D4": 9.69, "B2GP-PLYP-D3(BJ)": 9.62}], "agreement": {"margin": 0.05, "all methods": {"on_each_member's_sign": {"agree": 3, "disagree": 0}, "on_each_pair's_order": {"agree": 3, "disagree": 0}}, "PBE0-D3(BJ) against ωB97M-V": {"on_each_member's_sign": {"agree": 3, "disagree": 0}, "on_each_pair's_order": {"agree": 3, "disagree": 0}, "mean_difference": 0.33, "mean_absolute_difference_as_percent_of_the_mean_size": 3.9, "mean_absolute_difference_in_changes_between_members_as_percent_of_their_mean_size": 22.9}, "r²SCAN-D4 against ωB97M-V": {"on_each_member's_sign": {"agree": 3, "disagree": 0}, "on_each_pair's_order": {"agree": 3, "disagree": 0}, "mean_difference": 0.48, "mean_absolute_difference_as_percent_of_the_mean_size": 5.6, "mean_absolute_difference_in_changes_between_members_as_percent_of_their_mean_size": 23.9}, "B2GP-PLYP-D3(BJ) against ωB97M-V": {"on_each_member's_sign": {"agree": 3, "disagree": 0}, "on_each_pair's_order": {"agree": 3, "disagree": 0}, "mean_difference": 0.433, "mean_absolute_difference_as_percent_of_the_mean_size": 5.1, "mean_absolute_difference_in_changes_between_members_as_percent_of_their_mean_size": 13.8}}}, {"quantity": "the threshold at 0 K of dissociative attachment, with the electron on what remains, in eV", "methods_and_checks": ["A threshold is the least energy that an electron has to bring for the parts at rest, with no barrier or resonance calculated, and a negative one means that the step gives out energy. Single points in PySCF, in a triple-zeta basis with diffuse functions (quadruple zeta for CCSD(T)), on ωB97X-D3(BJ) structures, with a shared spin–orbit shift and, unless the value is vertical, zero-point energy. A member may never have been made. Each ion has the lowest form that any start reached. Other isomers weren't searched for, and may lie lower. Thresholds of attachment aren't checked against measurements."], "members": [{"member": "e⁻ + MoCpH(CO) → MoCpH⁻ + CO", "note": "CCSD(T) is unsure, since its triples move it by 0.67 eV for this value.", "ωB97M-V": 0.83, "PBE0-D3(BJ)": 1.07, "r²SCAN-D4": 1.08, "B2GP-PLYP-D3(BJ)": 1.3, "CCSD(T)": 0.96}, {"member": "e⁻ + MoCpH(CO)2 → MoCpH(CO)⁻ + CO", "note": "The triplet of MoCpH(CO)2 lies too close to its singlet to be sure of its spin. The quartet of MoCpH(CO)⁻ lies too close to its doublet to be sure of its spin. Its own record has more doubts.", "PBE0-D3(BJ)": 0.89, "r²SCAN-D4": 0.94, "B2GP-PLYP-D3(BJ)": 0.8}, {"member": "e⁻ + MoCpH(CO)3 → MoCpH(CO)2⁻ + CO", "ωB97M-V": 0.28, "PBE0-D3(BJ)": 0.53, "r²SCAN-D4": 0.46, "B2GP-PLYP-D3(BJ)": 0.42}]}]}